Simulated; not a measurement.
{"formula": "KZnF3", "space_group": "Pm-3m", "property": "relaxed structure and ground state", "method": {"name": "LDA", "program": "dft", "in_general": "The crystal is relaxed with density functional theory in a plane-wave PAW code, using LDA, the local density approximation, with spin. DFT starts from a learned potential's guess (PET-MAD or PET-OMat) where that lies near the starting structure, and from the starting structure too where the guess goes far. A few collinear magnetic orders are tried wherever a moment survives, and the relaxation keeps the starting symmetry unless such an order lowers it. All this is at 0 K, for perfectly ordered crystals, without zero-point energy, spin–orbit coupling, a Hubbard U or long-range dispersion forces.", "caveats": ["Its PAW files were made for PBE, and in tests two programs' LDA formation energies typically differed by 0.01 eV per atom, and by 0.02 in oxides."]}, "structure": {"cell": {"a": 3.973}, "sites": [["K", "1a", 0, 0, 0], ["Zn", "1b", 0.5, 0.5, 0.5], ["F", "3c", 0, 0.5, 0.5]], "relaxed_in": "LDA", "starting_structure": "a measured one from the Crystallography Open Database", "before_relaxation": {"space_group": "Pm-3m", "cell": {"a": 4.05}, "sites": [["K", "1a", 0, 0, 0], ["Zn", "1b", 0.5, 0.5, 0.5], ["F", "3c", 0, 0.5, 0.5]]}}, "values": {"volume_Å3_per_atom": 12.54, "density_g_per_cm3": 4.28, "formation_energy_eV_per_atom": -2.768, "band_gap_eV": 3.8, "least_direct_gap_eV": 5.92, "magnetic_order": "none"}, "measured": ["Measured at an unlisted temperature: a = 4.050 Å (Wyckoff, The Structure of Crystals, second edition, 1931; COD 5910077). Cells that old were often given in kX units, and so may be 0.2% too short. The relaxed volume is 5.6% smaller."], "notes_on_the_results": {"notes": ["Relaxed KZnF₃: space group Pm-3m, 5 atoms in the primitive cell, 12.54 Å³ per atom, 4.28 g/cm³", "Neighbours: K has 12 F at 2.81 Å [KF₁₂ cuboctahedron]. Zn has 6 F at 1.99 Å [ZnF₆ octahedron]. F has 2 Zn at 1.99 Å (180° apart) and 4 K at 2.81 Å. The shortest K–Zn distance is 3.44 Å, K–K 3.97 Å and Zn–Zn 3.97 Å.", "Formation energy: −2.768 eV per atom, from bcc K (space group Im-3m), hcp Zn (space group P6_3/mmc) and F₂ molecules.", "Magnetism: no moments survive from a start with parallel spins.", "Band gap (LDA): 3.80 eV, indirect, from R to Γ. The least direct gap is 5.92 eV, at Γ."]}, "run_times": {"this_calculation": ["LDA single point, 2 runs (5 atoms): 2 s (686 k-points) and 3 s (128 k-points, spin-polarised) on 4 vCPUs (AMD EPYC).", "LDA relaxation (5 atoms, 128 k-points, 4 steps): 2 s on 4 vCPUs (AMD EPYC).", "LDA single point with band energies, 2 runs (5 atoms, 128 k-points): 2 s (bands at 44 k-points) and 2 s (bands at 4 k-points) on 4 vCPUs.", "Together these used 44 vCPU-seconds."]}}